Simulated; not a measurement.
{"formula": "Li7In2", "space_group": "P-3m1", "property": "electric field gradients and quadrupole couplings", "method": {"name": "r²SCAN", "program": "dft", "known_error": "In our tests on 74 crystals, 83 quadrupole couplings of various elements lay typically 10% from the measured ones, and within 25% four times in five, though small ones can be far off."}, "notes": ["Spin–orbit coupling is left out, which can move the gradients at and beside In. In our tests it moved some heavy elements' by next to nothing, and Bi's in Bi₂Se₃ by over half."], "caution": "Some of these results are doubtful; see the notes after them.", "structure": {"cell": {"a": 4.718, "c": 8.599}, "sites": [["Li", "1a", 0, 0, 0], ["Li", "2c", 0, 0, 0.3271], ["Li", "2d", "1/3", "2/3", 0.104], ["Li", "2d", "1/3", "2/3", 0.4286], ["In", "2d", "1/3", "2/3", 0.7683]], "relaxed_in": "r²SCAN", "starting_structure": "a calculated one from the Alexandria database"}, "values": {"sites": null}, "ground_state": {"method": "r²SCAN", "program": "dft", "energy_above_hull_meV_per_atom": 8, "magnetic_order": "none"}, "notes_on_the_results": {"notes": ["The gradients are for atoms at rest. Vzz is the tensor's principal value of largest size, in 10²¹ V/m², and η its asymmetry. C_Q is the size of eQVzz/h, for ¹¹⁵In, which has spin 9/2 and Q = +772 mb (Stone, IAEA, INDC(NDS)-0833, 2021). A site's number counts its element's sites in the structure's order. None is given as a value, since a gradient at In didn't settle.", "The gradient at In didn't settle, since its Vzz of about −1.89 changes by 0.80 on a coarser mesh of k-points.", "Vzz at other sites: Li1 +0.01, Li2 +0.08, Li3 −0.01, Li4 −0.04.", "At another element's site that isn't called unsure, a coarser mesh of k-points may change the gradient by up to a quarter, or by 0.04 × 10²¹ V/m² where it is small."]}, "run_times": {"this_property": ["r²SCAN single point with electric field gradients, 2 runs (9 atoms): 7 s (2,890 k-points) and 7 s (1,536 k-points) on 16 vCPUs (Intel Xeon)."]}}